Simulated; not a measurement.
{"property": "binding of a point defect to a dislocation", "host": "AlSb", "host_structure": "zinc-blende", "dislocation": "30° Shockley partial", "burgers_vector": "1/6⟨112⟩, 2.52 Å long", "line": "⟨110⟩", "glide_plane": "{111}", "core": "Sb core", "form": "glide set, with its core atoms paired along the line", "defect": "B in place of Al", "series": ["Substitutes for Al, and its vacancy, at the 30° Shockley partial (Sb core) in AlSb, by defect", "B in place of Al at the dislocations of AlSb, by dislocation"], "definition": "The defect's energy in the perfect crystal less that at its best place found at the core, each over the same cell without it, so that a positive value means attraction. The defect is defined by the atoms added and removed, and may take any shape. The main value has the Fermi level at the middle of each method's own gap, and on each side the charge that HSE06 makes stable there, among those found. The cores' own bands keep their filling.", "cell": "A periodic cell of 576 atoms, 17.5 Å long along the line, has two straight dislocations of opposite sign, joined by a ribbon of intrinsic stacking fault. Each lies 21 Å from the nearest other, and the cell was strained to cancel its mean stress, except along the line. The two cores are chemically unlike, and can carry opposite charges, which shifts each one's electrostatic potential. One dislocation takes the defect.", "method": "Plane-wave PAW DFT in our DFT code, at 0 K, with no vibrations or spin–orbit coupling. Every run has a cutoff of 330 eV (the middle of its fade, and below the program's default for many elements), with our DFT code's larger frozen core for Sb, and Gaussian smearing of 0.01 eV. r²SCAN relaxed the structures, at its own lattice. The values in HSE06 and a dielectric-dependent r²SCAN hybrid (9.7% exact exchange, which is 1/ε∞ in r²SCAN) are single points on those. Each supercell's energy follows our DFT code's search for lower electronic states, magnetic ones included. The reference is a perfect supercell of 576 atoms with the same length along the line. Forces are under 0.02 eV/Å, at the k-point (¼, ¼, ¼). Charged cells have Kumagai and Oba's correction, with r²SCAN's static permittivity (a mean of 11.6), and the two cells are aligned by the potential at the atoms farthest from the cores. A charge counts only where our own test finds its carriers bound to the defect, and not spread through the cell or along a core. A carrier that only a hybrid's own relaxation would trap is missed.", "search": "At the core the learned potential PET-MAD made 68 relaxations, from unlike sites and from random leaps. At each charge of the main search another learned potential relaxed 48 starts. DFT relaxed 20 structures: the lowest of those and some sites picked for their strain or bonding, and at other charges its own lowest and some with a bond opened. The perfect crystal was searched likewise, with 7 in DFT.", "known_errors": "This kind of calculation missed its small check against measurements. In Si, r²SCAN binds neutral O 44% and neutral B 90% more strongly than measured, and neutral Au 53% more weakly, though measurements average over sites. A weaker check of sites, mostly against images of nitride alloys, passed with 9 of 10: in eight cases in GaN, AlN and diamond (four from one experiment) r²SCAN puts the solute on the observed side of the core, as its size alone would, and in GaN it picks the dislocation that gathers more Al, but not the one that gathers more Mg. Binding energies in other hosts, and the charge levels, are unchecked. In 15 repeats, a cell with 1.8 times the atoms changed r²SCAN's binding by 0.025 eV (3%) on average, and by up to 0.08 eV (20%) for a charged dopant in GaAs. In 5, a longer line changed it by 0.016 eV (1%) on average. In 29 random cases, two searches from different seeds, one twice as wide and neither with exchanges of atoms, gave main values within 0.05 eV in 25. For a vacancy and an interstitial in SiC they differed by 0.6 and 0.7 eV (19 and 66%). In 6 cases the energy at some charge differed by over 0.1 eV, so the other charges and the levels are less sure. On 67 bindings in 14 semiconductors, r²SCAN in VASP differed by 0.024 eV (2%) on average, and at most by 0.18 eV (43%), for Cu in InP. That leaves out five in which VASP ended in another spin state, and those in which it gave no value. In 58 tests of r²SCAN, PBEsol and RPBE on small cells, these settings gave forces within 0.5% of those at 600 eV with the default cores.", "charge": {"at_the_core": 0, "in_the_perfect_crystal": 0}, "binding_energy_eV": {"r²SCAN": 0.27, "HSE06": 0.28, "dielectric-dependent r²SCAN hybrid": 0.28}, "agreement": "All find attraction. They span 0.01 eV, or 4% of their mean size.", "by_charge": {"+2": {"r²SCAN at the core": "leaves holes in a band", "r²SCAN in the perfect crystal": "leaves holes in a band"}, "0": {"r²SCAN at the core": "4 Sb at 2.32–2.37 Å, 0.0 μB", "r²SCAN in the perfect crystal": "4 Sb at 2.37–2.38 Å, 0.0 μB", "binding_eV": {"r²SCAN": 0.27, "HSE06": 0.28}}, "−1": {"r²SCAN at the core": "not calculated", "r²SCAN in the perfect crystal": "leaves electrons in a band"}, "−2": {"r²SCAN at the core": "4 Sb at 2.32–2.41 Å, 0.0 μB, but not stable while the clean core is neutral, so the core itself may hold these carriers", "r²SCAN in the perfect crystal": "3 Sb at 2.34 Å, 0.0 μB, and metastable, as freeing carriers to a band gains 0.86 eV"}, "−3": {"r²SCAN at the core": "4 Sb at 2.32–2.38 Å, 1.0 μB, but not stable while the clean core is neutral, so the core itself may hold these carriers", "r²SCAN in the perfect crystal": "not calculated"}}, "charge_levels": {"about": "Transitions between the charges that count, in eV above the perfect crystal's valence edge, so with no shallow, hydrogen-like ones. HSE06 has only the charges that r²SCAN makes stable, or nearly so, in or near its gap, at the core or in the crystal. The core's are given only within the window in which the clean core stays neutral, as judged by the clean array's bands and by opening a bond to trap two carriers.", "r²SCAN": {"crystal's_gap": 1.52, "in_the_perfect_crystal": "none found", "window": [0.14, 0.78], "at_the_core": "none found", "binding_eV_with_the_Fermi_level_at_the_window's_ends": [0.27, 0.27]}, "HSE06": {"crystal's_gap": 1.79, "in_the_perfect_crystal": "none found", "window": [0.14, 1.01], "at_the_core": "none found", "binding_eV_with_the_Fermi_level_at_the_window's_ends": [0.28, 0.28]}}, "by_place": {"about": "r²SCAN's binding at each unlike place that it relaxed, with the charge 0 there and in the perfect crystal. It leaves out 1 where the defect didn't hold that charge or the other dislocation changed, which may be lower.", "columns": ["x from the core's middle (Å)", "y", "the clean site's volume (% over the crystal's)", "nearest atoms", "binding (eV)"], "rows": [[1.2, -7.2, -2.6, "4 Sb at 2.32–2.37 Å", 0.27], [-0.2, -3.7, -0.3, "4 Sb at 2.32–2.43 Å", 0.23], [-0.1, -3.7, 0.1, "4 Sb at 2.35–2.37 Å", 0.2], [2.2, 0.0, -0.9, "4 Sb at 2.32–2.42 Å", 0.15], [-9.6, 10.8, 0.1, "4 Sb at 2.37–2.38 Å", -0.01, "between the dislocations"], [2.1, 0.0, 7.0, "4 Sb at 2.39–2.41 Å", -0.26]]}, "structures_in_r²SCAN": {"about": "Of the main states. Atoms are given in Å from the guest, with z along the line, and at the core y normal to {111}. The crystal's nearest neighbours are 2.68 Å apart. A Löwdin charge depends on its basis, and suits only a comparison of the two places.", "clean_core": {"period_ang": 8.74, "in_8.74_ang_of_line": {"rings_of_3_4_5_or_7_atoms": {"5": 3}, "atoms_without_their_four_usual_neighbours": {"Sb bonded to 3 Al and 1 Sb": 2}}, "shortest_and_longest_bonds_ang": {"Al–Sb": [2.63, 2.77], "Sb–Sb": [2.93, 2.93]}, "least_and_greatest_bond_angle_deg": [92, 124]}, "at_the_core": {"ang_from_the_core's_middle": 7.3, "side": "the extra half-plane's (compressed)", "clean_site's_Voronoi_volume_percent_over_the_crystal's": -2.6, "clean_site's_neighbours": {"Sb": 4}, "electron's_potential_energy_at_the_clean_site_over_the_far_atoms'_eV": 0.04, "nearest_atoms": "4 Sb at 2.32–2.37 Å", "ang_off_its_site": 0.06, "host_atoms_that_moved_over_0.3_bonds": 0, "Lowdin_charge_e": -0.58, "moment_added_to_the_cell_muB": 0.0, "atoms": ["B 0.00 0.00 0.00", "Sb 0.01 2.32 -0.01", "Sb 1.10 -0.72 1.94", "Sb -2.25 -0.73 0.10", "Sb 1.09 -0.72 -1.98", "Al 3.67 0.11 1.99", "Al 1.22 -3.41 2.10", "Al -1.29 3.44 -2.04", "Al -2.48 -3.41 0.09", "Al -1.26 3.44 2.08", "Al -3.72 0.04 -2.00", "Al 1.22 -3.41 -2.19", "Al -0.05 0.11 4.27", "Al -0.05 0.11 -4.28", "Al 2.41 3.56 -0.21", "Al 3.65 0.10 -2.29", "Al -3.71 0.05 2.27"]}, "in_the_perfect_crystal": {"nearest_atoms": "4 Sb at 2.37–2.38 Å", "ang_off_its_site": 0.0, "host_atoms_that_moved_over_0.3_bonds": 0, "Lowdin_charge_e": -0.56, "moment_added_to_the_cell_muB": 0.0, "relaxation_volume_from_the_cell's_pressure_ang3": -26.2, "atoms": ["B 0.00 0.00 0.00", "Sb 0.00 2.37 0.00", "Sb -2.24 -0.79 0.00", "Sb 1.12 -0.79 1.94", "Sb 1.12 -0.79 -1.94", "Al -1.24 3.48 -2.14", "Al -1.24 3.48 2.15", "Al -3.69 0.01 2.15", "Al -3.70 0.00 -2.15", "Al 2.48 3.48 0.00", "Al -2.46 -3.50 0.00", "Al 3.70 0.01 2.13", "Al 1.23 -3.49 2.13", "Al 3.70 0.00 -2.13", "Al 1.23 -3.49 -2.13", "Al -0.01 0.00 -4.29", "Al -0.01 0.00 4.29"]}}, "run_times": ["r²SCAN relaxation of the host alone in the dipole's cell, with a search for lower electronic states, in our DFT code (576 atoms): 37 s on one H100.", "a search of a defect's sites and shapes, with the learned potential PET-MAD, 2 runs (576 atoms): 160 to 281 s each on 16 vCPUs (AMD EPYC).", "r²SCAN relaxation of the defect in the dipole's cell, with a search for lower electronic states, in our DFT code, 20 runs (576 atoms): 35 to 140 s each on one H100.", "relaxations with a learned potential, and not DFT, 8 runs (576 atoms): 3 to 17 s each on one shared H100.", "r²SCAN relaxation of the host after the guest has left, in the dipole's cell, with a search for lower electronic states, in our DFT code, 4 runs (576 atoms): 36 to 54 s each on one H100.", "HSE06 single point of the defect in the dipole's cell, with a search for lower electronic states, in our DFT code, 3 runs (576 atoms): 63 to 73 s each on one H100.", "HSE06 single point of the host alone in the dipole's cell, with a search for lower electronic states, in our DFT code (576 atoms): 66 s on one H100.", "r²SCAN relaxation of carriers that the clean core traps, in the dipole's cell, with a search for lower electronic states, in our DFT code, 2 runs (576 atoms): 40 to 42 s each on one H100.", "HSE06 single point of carriers that the clean core traps, in the dipole's cell, with a search for lower electronic states, in our DFT code (576 atoms): 70 s on one H100.", "dielectric-dependent r²SCAN hybrid single point of the defect in the dipole's cell, with a search for lower electronic states, in our DFT code (576 atoms): 90 s on one H100.", "dielectric-dependent r²SCAN hybrid single point of the host alone in the dipole's cell, with a search for lower electronic states, in our DFT code (576 atoms): 89 s on one H100.", "r²SCAN relaxation of the host alone in the perfect supercell, with a search for lower electronic states, in our DFT code (576 atoms): 31 s on one H100.", "r²SCAN relaxation of the defect in the perfect supercell, with a search for lower electronic states, in our DFT code, 7 runs (576 atoms): 34 to 66 s each on one H100.", "HSE06 single point of the defect in the perfect supercell, with a search for lower electronic states, in our DFT code (576 atoms): 63 s on one H100.", "HSE06 single point of the host alone in the perfect supercell, with a search for lower electronic states, in our DFT code (576 atoms): 67 s on one H100.", "dielectric-dependent r²SCAN hybrid single point of the defect in the perfect supercell, with a search for lower electronic states, in our DFT code (576 atoms): 91 s on one H100.", "dielectric-dependent r²SCAN hybrid single point of the host alone in the perfect supercell, with a search for lower electronic states, in our DFT code (576 atoms): 93 s on one H100."]}